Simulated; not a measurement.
{"formula": "SrLaZn2Si2", "space_group": "P-3m1", "property": "surface energy and work function", "of": {"face": "(1 0 -1 0)", "termination": "half a plane of SrLa, with ZnSi at 1.22 Å beneath it as cut"}, "method": {"name": "r²SCAN on a slab", "program": "dft", "known_error": "In our r²SCAN tests, work functions were 0.2 eV too low on average and up to 0.7 (37 faces of 16 crystals), and five elements' mean surface energies within 21% of measurement; compounds' are untested."}, "notes": ["The surface stress is rough: in our test on one face of a metal, it went from 0.8 to 1.9 N/m with the mesh and the thickness.", "The cut leaves half of one plane on each side, and a face that ends in a whole plane can have very different values.", "The slab is bare and stoichiometric. A learned potential (PET-OMat) chose its cut and starting positions, from which r²SCAN relaxed it. A reconstruction may have been missed, and no other thickness was tried."], "values": {"surface_energy_J_per_m2": 1.41, "work_function_eV": 2.08, "tensile_surface_stress_averaged_over_directions_N_per_m": 0.5, "outer_atoms_move_out_from_slab_middle_A": {"Sr": -0.16, "La": -0.16}}, "structure": {"cell": {"a": 4.232, "c": 8.968}, "sites": [["Sr", "1a", 0, 0, 0], ["La", "1b", 0, 0, 0.5], ["Zn", "2d", "1/3", "2/3", 0.2642], ["Si", "2d", "1/3", "2/3", 0.7405]], "relaxed_in": "r²SCAN", "starting_structure": "a calculated one from the Open Quantum Materials Database", "slab": {"atoms": 48, "thickness_A": 14.7, "surface_cell": {"a": 8.46, "b": 8.97, "gamma": 90.0}}}, "ground_state": {"method": "r²SCAN", "program": "dft", "energy_above_hull_meV_per_atom": 0, "magnetic_order": "none"}, "notes_on_the_results": {"notes": ["The cut breaks 7.9 La–Si (3.26 Å), 7.9 La–Zn (3.23 Å), 7.9 Sr–Si (3.37 Å), 7.9 Sr–Zn (3.40 Å) and 5.3 Zn–Si (2.44 Å) bonds per nm², for the two new faces together.", "Another cut of this face gives 1.54 J/m²."]}, "run_times": {"this_property": ["The learned potential PET-OMat, first guess at the structure, which DFT may not use (6 atoms): 6 s on 4 vCPUs (AMD EPYC).", "The learned potential PET-OMat, screening and relaxations of candidate slabs, 3 runs (at most 112 atoms): from 39 s (1 face) to 2.2 min (13 faces) on 16 vCPUs (Intel Xeon), summing to 3.6 min.", "r²SCAN relaxation in a fixed cell, 6 runs (cell with vacuum): from 20 s (12 atoms, 81 k-points, 7 steps) to 2.4 min (30 atoms, 36 k-points, 6 steps) on 16 vCPUs (Intel Xeon), summing to 8.2 min.", "r²SCAN single point, 4 runs: from 24 s (6 atoms, 1,352 k-points) to 1.8 min (6 atoms, 1,560 k-points) on 4 vCPUs (Intel Xeon), summing to 4.5 min.", "r²SCAN single point, 8 runs: from 28 s (12 atoms, 832 k-points) to 2.7 min (60 atoms, 39 k-points, cell with vacuum) on 16 vCPUs (Intel Xeon), summing to 10 min.", "Together these used 6.2 vCPU-hours.", "These runs were for 6 cuts of its faces together."]}}